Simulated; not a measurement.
{"formula": "BeS", "space_group": "P6_3mc", "property": "band gap under pressure", "method": {"name": "r²SCAN, from cells of slightly less and more volume with the shape and atoms relaxed, at 0 K", "program": "dft", "known_error": "In our tests of r²SCAN on nine mostly stiff crystals without moments, the gap's dE/d ln V was on average 1.0 eV from the measured one and its dE/dP 7 meV per GPa, though a soft crystal's error per GPa can be many times that."}, "notes": ["The remaining notes are on the crystal's structure and ground state.", "The gap in r²SCAN is typically 20 to 30% too narrow, by our tests."], "caution": "Some of these results are doubtful; see the notes after them.", "values": {"gap_slope_with_pressure_meV_per_GPa": -21.4, "gap_slope_with_log_volume_eV": 2.08, "least_direct_gap_slope_with_log_volume_eV": 0.64, "hydrostatic_bulk_modulus_GPa": 97.4}, "measured": ["Measured on BeS (F-43m): bulk modulus 105 GPa."], "structure": {"cell": {"a": 3.442, "c": 39.393}, "sites": [["Be", "2a", 0, 0, 0], ["Be", "2a", 0, 0, 0.2141], ["Be", "2b", "1/3", "2/3", 0.0714], ["Be", "2b", "1/3", "2/3", 0.2855], ["Be", "2b", "1/3", "2/3", 0.4286], ["Be", "2b", "1/3", "2/3", 0.6428], ["Be", "2b", "1/3", "2/3", 0.857], ["S", "2a", 0, 0, 0.0535], ["S", "2a", 0, 0, 0.2677], ["S", "2b", "1/3", "2/3", 0.1249], ["S", "2b", "1/3", "2/3", 0.339], ["S", "2b", "1/3", "2/3", 0.4821], ["S", "2b", "1/3", "2/3", 0.6963], ["S", "2b", "1/3", "2/3", 0.9107]], "relaxed_in": "r²SCAN", "starting_structure": "a guess, made by putting other elements into another crystal's structure, and relaxing or resizing it with learned potentials"}, "ground_state": {"method": "r²SCAN", "program": "dft", "energy_above_hull_meV_per_atom": 0, "band_gap_eV": 3.7, "magnetic_order": "none"}, "notes_on_the_results": {"notes": ["With 2% less and more volume (steps of 0.02 in ln V), and the shape and atoms relaxed, the pressure changes by +2.02 and −1.87 GPa, which is a bulk modulus of 97.4 GPa. Each 1% of volume changes a by 0.34% and c by 0.33%.", "The r²SCAN gap changes by −43 meV when squeezed and by +41 meV when stretched, so dE/d ln V is 2.08 eV and dE/dP is −21.4 meV per GPa.", "The least direct gap changes by −13 meV when squeezed and by +12 meV when stretched, so its dE/d ln V is 0.64 eV and its dE/dP is −6.5 meV per GPa.", "A slope of under 1 eV in the volume is within the method's error, so even its sign is unsure."]}, "run_times": {"this_property": ["r²SCAN relaxation in a fixed cell, 5 runs (28 atoms, 121 k-points): from 11 s (2 steps) to 17 s (3 steps) on 16 vCPUs (AMD EPYC), summing to 73 s.", "r²SCAN single point with band energies, 3 runs (28 atoms, 49 k-points, bands at 23 k-points): 11 to 12 s each on 16 vCPUs (AMD EPYC), summing to 34 s.", "Together these used 29 vCPU-minutes."]}}